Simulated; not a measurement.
{"formula": "Cs2Pb3S4", "space_group": "C2/c", "property": "relaxed structure and formation energy", "method": {"name": "r²SCAN+rVV10", "program": "dft"}, "notes": ["A learned potential took the relaxation's first steps, and DFT finished it. No distortion of lower symmetry was looked for, except any that an order of spins or orbitals brings, so the crystal may be unstable against one.", "The values with spin–orbit coupling rest on a further run, with no atom moved. All the others leave it out. In our tests on four compounds of Pb, formation energies lay 0.12 eV per atom below measured enthalpies on average without the coupling, and 0.03 below with it.", "The hull is built from a list of measured and predicted phases of these elements, in the same method. Most of those were relaxed by a learned potential and then loosely by DFT, which in a few left the potential's cell as it was.", "Without spin–orbit coupling, which lowers free atoms of Tl, Pb, Bi and Po, the cohesive energy is too high.", "A label such as Pb1 counts that element's sites, in the structure's order.", "The formation energy is relative to bcc Cs, fcc Pb and orthorhombic S₈.", "Without spin–orbit coupling, the gap in r²SCAN+rVV10 of a compound of Pb, Bi or Po can be far wider than the real one, as it is in PbTe and Bi₂Te₃.", "With spin–orbit coupling a gap in r²SCAN+rVV10 is usually too narrow, so it needn't be nearer the real one than the gap without."], "structure": {"cell": {"a": 12.112, "b": 12.524, "c": 7.935, "beta": 96.33}, "sites": [["Cs", "8f", 0.1552, 0.1057, 0.1352], ["Pb", "4e", 0, 0.6988, 0.25], ["Pb", "8f", 0.1304, 0.3791, 0.4215], ["S", "8f", 0.1082, 0.3773, 0.085], ["S", "8f", 0.1167, 0.1714, 0.5694]], "relaxed_in": "r²SCAN+rVV10", "before_relaxation": {"source": "a calculated one from the Alexandria database", "space_group": "C2/c", "cell": {"a": 12.434, "b": 12.726, "c": 8.039, "beta": 94.94}, "sites": [["Cs", "8f", 0.1526, 0.1063, 0.1255], ["Pb", "4e", 0, 0.7039, 0.25], ["Pb", "8f", 0.1274, 0.377, 0.4154], ["S", "8f", 0.1056, 0.3763, 0.0781], ["S", "8f", 0.1177, 0.1706, 0.5627]]}}, "values": {"formation_energy_eV_per_atom": -0.839, "energy_above_hull_meV_per_atom": 64, "cohesive_energy_eV_per_atom": 3.41, "band_gap_eV": 1.65, "gap_is_direct": false, "least_direct_gap_eV": 1.67, "density_g_per_cm3": 5.64, "volume_Å3_per_atom": 33.23, "magnetic_order": "none", "formation_energy_with_spin_orbit_eV_per_atom": -0.779, "band_gap_with_spin_orbit_eV": 1.47, "least_direct_gap_with_spin_orbit_eV": 1.5, "dimensions_of_bonding": 3, "is_polar": false, "nearest_neighbours_Å": {"Pb–S": 2.65, "Cs–S": 3.46}, "neighbours": {"Cs": "5 S at 3.46 to 3.62 Å", "Pb1": "4 S (2 at 2.67 and 2 at 2.99 Å) and 2 Pb at 3.34 Å [PbS₄, with angles of 86, 105, 118 and 143°]", "Pb2": "5 S at 2.65 to 3.34 Å and 1 Pb at 3.34 Å [distorted PbS₅ trigonal bipyramid]", "S1": "4 Pb at 2.65 to 3.34 Å and 2 Cs at 3.46 and 3.52 Å", "S2": "3 Pb (1 at 2.67, 1 at 2.87 and 1 at 3.12 Å) and 3 Cs (1 at 3.53, 1 at 3.60 and 1 at 3.62 Å)"}, "shortest_distances_of_other_pairs_Å": {"Cs–Pb": 3.91}, "lowest_mixture_of_other_formulas": [{"formula": "PbS", "space_group": "Fm-3m", "share_of_atoms": 0.518, "formation_energy_eV_per_atom": -0.671}, {"formula": "Cs6Pb2S5", "space_group": "P-1", "share_of_atoms": 0.481, "formation_energy_eV_per_atom": -1.154, "structure_is_by_analogy": true}], "energy_above_that_mixture_meV_per_atom": 64}, "notes_on_the_results": {"notes": ["Through its 4 S, Pb1 shares edges with 2 Pb, and corners with 6 Pb (Pb–S–Pb 90 to 152°). Through its 5 S, Pb2 shares edges with 4 Pb, and corners with 5 Pb (Pb–S–Pb 90 to 152°). That count leaves out Cs.", "Another structure of this formula, one from OQMD in space group Ibam, lies 1 meV per atom below the crystal, which counts as a tie, and its volume is about 6% larger.", "No moments survive from a start with parallel spins.", "The band gap is indirect, from a point near k = (0.42, 0.58, −0.33) to a point near k = (0.61, 0.14, −0.48). At their nearest, the two edges' k-points lie 0.21 Å⁻¹ apart. The least direct gap lies at the zone-boundary point k = (0.5, 0.5, −0.5). Here k is in the reciprocal axes of the conventional cell."], "on_the_method": {"known_error": "On compounds with a large volume per atom in our tests, it missed measured formation enthalpies by 0.06 eV per atom and volumes by 1.7% on average. Its competing phases and elements may have used any of our builds. Put on one zero, their energies agreed within 0.13 meV per atom in nine of ten, but about one magnetic run in fifty ended in another state."}}, "run_times": {"relaxation_and_ground_state": ["The learned potential PET-MAD, first guess at the structure, which DFT may not use (18 atoms): 17 s on 4 vCPUs (Intel Xeon).", "r²SCAN+rVV10 single point, 2 runs (18 atoms): 8 s (16 k-points, spin-polarised) and 9 s (75 k-points) on 16 vCPUs (Intel Xeon).", "r²SCAN+rVV10 single point (18 atoms, 12 k-points): 14 s on 4 vCPUs (Intel Xeon).", "r²SCAN+rVV10 relaxation (18 atoms, 16 k-points, 8 steps): 12 s on 16 vCPUs (Intel Xeon).", "r²SCAN+rVV10 single point with band energies, 3 runs (18 atoms, 16 k-points): from 8 s (bands at 15 k-points) to 12 s (bands at 52 k-points) on 16 vCPUs (Intel Xeon), summing to 31 s.", "r²SCAN+rVV10+SOC single point with band energies, 2 runs (18 atoms, 12 k-points): 13 s (bands at 13 k-points) and 22 s (with a search for the band edges over many further k-points) on 16 vCPUs (Intel Xeon).", "Together these used 27 vCPU-minutes."]}}